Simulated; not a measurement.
{"material": "BiScO₃/SrHf₀.₅Ge₀.₅O₃ on BiScO₃(001)", "family": "junctions of perovskite oxides", "design": {"substrate": "BiScO3", "face": "001", "first": "BiScO3", "second": "SrHf0.5Ge0.5O3"}, "junction": "BiScO₃/SrHf₀.₅Ge₀.₅O₃ on BiScO₃(001)", "structure": "perovskite", "substrate": "BiScO₃", "face": "(001)", "method": {"program": "dft", "version": "0.2.0 for most permittivities and relaxations of superlattices", "settings": "PAW at 520 eV. Each layer is relaxed in r²SCAN as a strained bulk crystal. Its band edges are those of a dielectric-dependent hybrid, which is PBE0 with its share of exact exchange set once to the inverse of the layer's electronic permittivity in r²SCAN. r²SCAN adds the shifts from a finer k-mesh and from spin–orbit coupling. The potentials at the atoms of an r²SCAN superlattice line up the two layers, whose middles are held while the interfaces relax, and the barriers are the mean of its two interfaces'."}, "check_against_measurements": {"summary": "The barrier for holes was compared with five measured junctions (Schafranek et al., 2011; Treske et al., 2015; Baniecki et al., 2017; Kim et al., 2019; Hoffmann et al., 2026), which are too few for a verdict. Two of the five are photoemission values that their authors think 0.3 and 0.4 eV too small, and two more junctions were left out since laboratories disagree. Its mean error was 0.58 eV in a value, more than the measured values' mean size of 0.34 eV, and 0.43 eV in a change between two junctions, which beats predicting no change (0.73 eV) only through one of the five. Two barriers calculated as 1.1 eV were measured as 0.16 and 0.30 eV, and one calculated as −0.54 eV as 0.15 eV. HSE06, which hadn't been chosen beforehand, did better on the same five, with 0.37 eV in a value and 0.16 eV in a change. The barrier for electrons did worse than predicting no change, with a mean error of 1.2 eV on six junctions, whose values were derived from valence offsets and gaps, or from tunnelling fits that their authors call underestimates (Kim et al., 2017 and 2019; Cho et al., 2021). Alloys and the gaps are unchecked.", "properties": {"barrier for holes": {"bar": "missed, with too few cases, an error in a change of 0.43 eV, against a bar of 0.35 and 0.73 for predicting no change, and an error in a value of 0.58 eV, against a bar of 0.17", "least_change_taken_as_resolved": "0.75 eV"}}, "failed": {"barrier for electrons": "an error in a change of 0.83 eV, against a bar of 0.13 and 0.27 for predicting no change"}}, "warnings": "An alloy is one small ordered cell, the interfaces are undoped, and the atoms don't vibrate. Whether a layer could be grown, or would relax its strain, separate or take another structure, is untested. Each bulk layer keeps a centre of inversion, so a ferroelectric is calculated unpolarised. The superlattice's free planes can polarise. In five junctions with a titanate, barring their moves in the plane changed the r²SCAN line-up by up to 0.05 eV. Relaxed in the DFT code's r²SCAN, eleven alloys' lattice constants lay from 0.1% below to 0.8% above the interpolated ones, so an alloy's strains can be out by that much. Two B cations in equal amounts are in rock-salt order, whose gap may be far from a random alloy's. The layers share an AO plane at one interface and a BO₂ plane at the other, and the barriers are the mean of the two. Those planes leave no charge even where the cations' valences differ, so any electron gas is left out.", "definitions": "The barrier for electrons is the second layer's conduction edge less the first's, and that for holes is the first's valence edge less the second's. Of the four methods, the last is the result, and the only one that the check against measurements speaks of. The substrate only sets the lattice in the plane. Strain is positive under tension, against a lattice that in an alloy is interpolated linearly between calculated ones.", "barriers_from_the_first_layer_into_the_second_eV": {"r²SCAN": {"electrons": 1.301, "holes": 0.364}, "HSE06": {"electrons": 1.482, "holes": 0.683}, "dielectric-dependent hybrid": {"electrons": 1.736, "holes": 1.062}, "that hybrid with spin–orbit coupling": {"electrons": 2.252, "holes": 1.03}}, "calculated_alignment": "straddling (type I)", "layers": [{"material": "BiScO₃", "is_an_ordered_model_of_an_alloy": false, "strains_along_the_cell_vectors_in_the_plane_percent": [0.0, 0.0], "principal_strains_in_the_plane_percent": [0.0, 0.0], "strain_along_the_growth_percent": -0.16, "mean_bonds_A": {"Sc–O": 2.121}, "mean_B_O_B_angles_degrees": {"in the plane": 143.6, "across the plane": 142.8}, "electronic_permittivity_r2scan": 6.05, "share_of_exact_exchange": 0.165, "orbitals_of_the_edges_r2scan": {"valence": {"O 2p": 0.789, "Sc 4s": 0.006, "Sc 3d": 0.02, "Bi 6s": 0.156, "Bi 6p": 0.023}, "conduction": {"O 2s": 0.134, "O 2p": 0.118, "Sc 3s": 0.005, "Sc 4s": 0.014, "Sc 3d": 0.204, "Bi 6p": 0.523}}, "gap_eV": {"r²SCAN": 3.247, "HSE06": 3.88, "dielectric-dependent hybrid": 3.983, "that hybrid with spin–orbit coupling": 3.488}, "structure_before_relaxing_A": {"symbols": ["O", "O", "O", "O", "O", "O", "O", "O", "O", "O", "O", "O", "Sc", "Sc", "Sc", "Sc", "Bi", "Bi", "Bi", "Bi"], "cell": [[5.697, 0.0, 0.0], [0.0, 5.697, 0.0], [0.0, 0.0, 8.057]], "positions": [[1.281825, 1.566675, -0.201419], [4.130325, 1.281825, 0.201419], [1.566675, 4.415175, -0.201419], [4.415175, 4.130325, 0.201419], [0.284858, 0.0, 2.01425], [2.563642, 2.8485, 2.01425], [1.281825, 1.566675, 4.229919], [4.130325, 1.281825, 3.827081], [1.566675, 4.415175, 4.229919], [4.415175, 4.130325, 3.827081], [-0.284858, 0.0, 6.04275], [3.133358, 2.8485, 6.04275], [0.0, 0.0, 0.0], [2.8485, 2.8485, 0.0], [0.0, 0.0, 4.0285], [2.8485, 2.8485, 4.0285], [2.8485, 0.0, 2.01425], [0.0, 2.8485, 2.01425], [2.8485, 0.0, 6.04275], [0.0, 2.8485, 6.04275]]}, "structure_after_relaxing_A": {"symbols": ["O", "O", "O", "O", "O", "O", "O", "O", "O", "O", "O", "O", "Sc", "Sc", "Sc", "Sc", "Bi", "Bi", "Bi", "Bi"], "cell": [[5.697, 0.0, 0.0], [0.0, 5.697, 0.0], [0.0, 0.0, 8.04404]], "positions": [[1.068985, 1.7568, 7.595729], [3.917485, 1.0917, 0.448311], [1.779515, 4.6053, 7.595729], [4.628015, 3.9402, 0.448311], [0.65418, 0.176827, 2.01101], [2.19432, 3.025327, 2.01101], [1.068985, 1.7568, 4.470331], [3.917485, 1.0917, 3.573709], [1.779515, 4.6053, 4.470331], [4.628015, 3.9402, 3.573709], [5.04282, -0.176827, 6.03303], [3.50268, 2.671673, 6.03303], [0.0, -0.0, -0.0], [2.8485, 2.8485, -0.0], [0.0, -0.0, 4.02202], [2.8485, 2.8485, 4.02202], [2.891847, -0.20082, 2.01101], [-0.043347, 2.64768, 2.01101], [2.805153, 0.20082, 6.03303], [0.043347, 3.04932, 6.03303]]}}, {"material": "SrHf₀.₅Ge₀.₅O₃", "is_an_ordered_model_of_an_alloy": true, "strains_along_the_cell_vectors_in_the_plane_percent": [2.12, 2.12], "principal_strains_in_the_plane_percent": [2.12, 2.12], "strain_along_the_growth_percent": -1.36, "mean_bonds_A": {"Hf–O": 2.077, "Ge–O": 1.918}, "mean_B_O_B_angles_degrees": {"in the plane": 172.5, "across the plane": 168.6}, "electronic_permittivity_r2scan": 4.04, "share_of_exact_exchange": 0.248, "orbitals_of_the_edges_r2scan": {"valence": {"O 2p": 0.999}, "conduction": {"O 2s": 0.174, "O 2p": 0.135, "Hf 6s": 0.025, "Hf 5d": 0.311, "Ge 4s": 0.353}}, "gap_eV": {"r²SCAN": 4.912, "HSE06": 6.045, "dielectric-dependent hybrid": 6.78, "that hybrid with spin–orbit coupling": 6.769}, "structure_before_relaxing_A": {"symbols": ["O", "O", "O", "O", "O", "O", "O", "O", "O", "O", "O", "O", "Hf", "Ge", "Ge", "Hf", "Sr", "Sr", "Sr", "Sr"], "cell": [[5.697, 0.0, 0.0], [0.0, 5.697, 0.0], [0.0, 0.0, 7.791536]], "positions": [[1.281825, 1.566675, -0.194786], [4.130325, 1.281825, 0.194786], [1.566675, 4.415175, -0.194786], [4.415175, 4.130325, 0.194786], [0.284854, 0.0, 1.947884], [2.563646, 2.8485, 1.947884], [1.281825, 1.566675, 4.090554], [4.130325, 1.281825, 3.700982], [1.566675, 4.415175, 4.090554], [4.415175, 4.130325, 3.700982], [-0.284854, 0.0, 5.843652], [3.133354, 2.8485, 5.843652], [0.0, 0.0, 0.0], [2.8485, 2.8485, 0.0], [0.0, 0.0, 3.895768], [2.8485, 2.8485, 3.895768], [2.8485, 0.0, 1.947884], [0.0, 2.8485, 1.947884], [2.8485, 0.0, 5.843652], [0.0, 2.8485, 5.843652]]}, "structure_after_relaxing_A": {"symbols": ["O", "O", "O", "O", "O", "O", "O", "O", "O", "O", "O", "O", "Hf", "Ge", "Ge", "Hf", "Sr", "Sr", "Sr", "Sr"], "cell": [[5.697, 0.0, 0.0], [0.0, 5.697, 0.0], [0.0112, 0.0, 7.782498]], "positions": [[1.488447, 1.475856, 7.650371], [4.219296, 1.475386, 0.132098], [1.488905, 4.221614, 7.6504], [4.219753, 4.221144, 0.132127], [0.19724, 4e-05, 2.036921], [2.65686, 2.84854, 1.854328], [1.376396, 1.373114, 4.023347], [4.331347, 1.372644, 3.759122], [1.376853, 4.324356, 4.023376], [4.331805, 4.323886, 3.759151], [5.51096, -4e-05, 5.745577], [3.05134, 2.84846, 5.92817], [-0.0, 0.0, 0.0], [2.8485, 2.8485, 0.0], [0.0056, 0.0, 3.891249], [2.8541, 2.8485, 3.891249], [2.848234, -0.000107, 1.945054], [0.005866, 2.848393, 1.946195], [2.859966, 0.000107, 5.837444], [0.005334, 2.848607, 5.836303]]}}], "superlattice": {"thicknesses_A": {"BiScO₃": 22.1, "SrHf₀.₅Ge₀.₅O₃": 25.3}, "atoms_held": [1, 3, 6, 8, 11, 14, 17, 20, 23, 26, 29, 31, 34, 36, 39, 42, 45, 48, 51, 53, 56, 59, 63, 66, 70, 73, 76, 79, 82, 85, 89, 92, 95, 98, 102, 105, 108, 111, 115, 118], "structure_before_relaxing_A": {"symbols": ["O", "O", "O", "O", "O", "O", "O", "O", "O", "O", "O", "O", "O", "O", "O", "O", "O", "O", "O", "O", "O", "O", "O", "O", "O", "O", "O", "O", "O", "O", "O", "O", "O", "Sc", "Sc", "Sc", "Sc", "Sc", "Sc", "Sc", "Sc", "Sc", "Sc", "Sc", "Bi", "Bi", "Bi", "Bi", "Bi", "Bi", "Bi", "Bi", "Bi", "Bi", "Bi", "O", "O", "O", "O", "O", "O", "O", "O", "O", "O", "O", "O", "O", "O", "O", "O", "O", "O", "O", "O", "O", "O", "O", "O", "O", "O", "O", "O", "O", "O", "O", "O", "O", "O", "O", "O", "O", "O", "O", "Hf", "Hf", "Hf", "Ge", "Ge", "Ge", "Ge", "Ge", "Ge", "Ge", "Hf", "Hf", "Hf", "Sr", "Sr", "Sr", "Sr", "Sr", "Sr", "Sr", "Sr", "Sr", "Sr", "Sr", "Sr", "Sr"], "cell": [[5.697, 0.0, 0.0], [0.0, 5.697, 0.0], [0.0364, 0.0, 47.414229]], "positions": [[1.105385, 1.7568, 46.965918], [1.068985, 1.7568, 7.595729], [1.068985, 1.7568, 15.639769], [3.917485, 1.0917, 8.492351], [3.917485, 1.0917, 16.536391], [1.815915, 4.6053, 46.965918], [1.779515, 4.6053, 7.595729], [1.779515, 4.6053, 15.639769], [4.628015, 3.9402, 8.492351], [4.628015, 3.9402, 16.536391], [0.65418, 0.176827, 2.01101], [0.65418, 0.176827, 10.05505], [0.65418, 0.176827, 18.09909], [2.19432, 3.025327, 2.01101], [2.19432, 3.025327, 10.05505], [2.19432, 3.025327, 18.09909], [1.068985, 1.7568, 4.470331], [1.068985, 1.7568, 12.514371], [1.068985, 1.7568, 20.558411], [3.917485, 1.0917, 3.573709], [3.917485, 1.0917, 11.617749], [3.917485, 1.0917, 19.661789], [1.779515, 4.6053, 4.470331], [1.779515, 4.6053, 12.514371], [1.779515, 4.6053, 20.558411], [4.628015, 3.9402, 3.573709], [4.628015, 3.9402, 11.617749], [4.628015, 3.9402, 19.661789], [5.04282, 5.520173, 6.03303], [5.04282, 5.520173, 14.07707], [3.50268, 2.671673, 6.03303], [3.50268, 2.671673, 14.07707], [3.50268, 2.671673, 22.12111], [0.0, 0.0, 0.0], [5.697, 0.0, 8.04404], [5.697, 0.0, 16.08808], [2.8485, 2.8485, 8.04404], [2.8485, 2.8485, 16.08808], [5.697, 0.0, 4.02202], [5.697, 0.0, 12.06606], [5.697, 0.0, 20.1101], [2.8485, 2.8485, 4.02202], [2.8485, 2.8485, 12.06606], [2.8485, 2.8485, 20.1101], [2.891847, 5.49618, 2.01101], [2.891847, 5.49618, 10.05505], [2.891847, 5.49618, 18.09909], [5.653653, 2.64768, 2.01101], [5.653653, 2.64768, 10.05505], [5.653653, 2.64768, 18.09909], [2.805153, 0.20082, 6.03303], [2.805153, 0.20082, 14.07707], [0.043347, 3.04932, 6.03303], [0.043347, 3.04932, 14.07707], [0.043347, 3.04932, 22.12111], [1.480047, 1.475856, 23.934608], [1.491247, 1.475856, 31.717106], [1.502447, 1.475856, 39.499604], [4.222096, 1.475386, 24.198833], [4.233296, 1.475386, 31.981331], [4.244496, 1.475386, 39.763828], [4.219296, 1.475386, 0.132098], [1.480505, 4.221614, 23.934637], [1.491705, 4.221614, 31.717135], [1.502905, 4.221614, 39.499633], [4.222553, 4.221144, 24.198862], [4.233753, 4.221144, 31.98136], [4.244953, 4.221144, 39.763858], [4.219753, 4.221144, 0.132127], [0.20004, 4e-05, 26.103656], [0.21124, 4e-05, 33.886154], [0.22244, 4e-05, 41.668652], [2.65966, 2.84854, 25.921062], [2.67086, 2.84854, 33.70356], [2.68206, 2.84854, 41.486058], [1.379196, 1.373114, 28.090082], [1.390396, 1.373114, 35.87258], [1.401596, 1.373114, 43.655078], [4.334147, 1.372644, 27.825856], [4.345347, 1.372644, 35.608355], [4.356547, 1.372644, 43.390853], [1.379653, 4.324356, 28.09011], [1.390853, 4.324356, 35.872608], [1.402053, 4.324356, 43.655107], [4.334605, 4.323886, 27.825886], [4.345805, 4.323886, 35.608384], [4.357005, 4.323886, 43.390882], [5.50256, 5.69696, 22.029814], [5.51376, 5.69696, 29.812312], [5.52496, 5.69696, 37.59481], [5.53616, 5.69696, 45.377308], [3.05414, 2.84846, 29.994905], [3.06534, 2.84846, 37.777402], [3.07654, 2.84846, 45.5599], [5.6998, 0.0, 24.066735], [5.711, 0.0, 31.849233], [5.7222, 0.0, 39.63173], [2.8513, 2.8485, 24.066735], [2.8625, 2.8485, 31.849233], [2.8737, 2.8485, 39.63173], [2.8485, 2.8485, 0.0], [5.7054, 0.0, 27.957984], [5.7166, 0.0, 35.740482], [5.7278, 0.0, 43.52298], [2.8569, 2.8485, 27.957984], [2.8681, 2.8485, 35.740482], [2.8793, 2.8485, 43.52298], [2.851034, 5.696893, 26.011789], [2.862234, 5.696893, 33.794286], [2.873434, 5.696893, 41.576785], [5.705666, 2.848393, 26.01293], [5.716866, 2.848393, 33.795428], [5.728066, 2.848393, 41.577926], [2.851566, 0.000107, 22.12168], [2.862766, 0.000107, 29.904178], [2.873966, 0.000107, 37.686677], [2.885166, 0.000107, 45.469174], [5.705134, 2.848607, 29.903038], [5.716334, 2.848607, 37.685536], [5.727534, 2.848607, 45.468034]]}, "structure_after_relaxing_A": {"symbols": ["O", "O", "O", "O", "O", "O", "O", "O", "O", "O", "O", "O", "O", "O", "O", "O", "O", "O", "O", "O", "O", "O", "O", "O", "O", "O", "O", "O", "O", "O", "O", "O", "O", "Sc", "Sc", "Sc", "Sc", "Sc", "Sc", "Sc", "Sc", "Sc", "Sc", "Sc", "Bi", "Bi", "Bi", "Bi", "Bi", "Bi", "Bi", "Bi", "Bi", "Bi", "Bi", "O", "O", "O", "O", "O", "O", "O", "O", "O", "O", "O", "O", "O", "O", "O", "O", "O", "O", "O", "O", "O", "O", "O", "O", "O", "O", "O", "O", "O", "O", "O", "O", "O", "O", "O", "O", "O", "O", "O", "Hf", "Hf", "Hf", "Ge", "Ge", "Ge", "Ge", "Ge", "Ge", "Ge", "Hf", "Hf", "Hf", "Sr", "Sr", "Sr", "Sr", "Sr", "Sr", "Sr", "Sr", "Sr", "Sr", "Sr", "Sr", "Sr"], "cell": [[5.697, 0.0, 0.0], [0.0, 5.697, 0.0], [0.0364, 0.0, 47.414229]], "positions": [[1.416458, 1.65708, 47.191906], [1.068985, 1.7568, 7.595729], [1.063938, 1.764139, 15.64319], [3.917485, 1.0917, 8.492351], [3.897151, 1.074227, 16.525474], [1.804322, 4.444494, 47.275177], [1.779515, 4.6053, 7.595729], [1.782312, 4.607577, 15.644502], [4.628015, 3.9402, 8.492351], [4.617822, 3.954109, 16.563629], [0.560162, 0.093145, 2.010643], [0.65418, 0.176827, 10.05505], [0.661018, 0.185602, 18.069732], [2.519725, 3.048387, 1.920478], [2.19432, 3.025327, 10.05505], [2.223176, 3.020744, 18.096537], [1.154884, 1.720675, 4.495118], [1.068985, 1.7568, 12.514371], [1.074258, 1.731981, 20.416479], [4.125778, 1.254187, 3.451559], [3.917485, 1.0917, 11.617749], [3.886367, 1.038093, 19.703456], [1.839611, 4.622297, 4.372421], [1.779515, 4.6053, 12.514371], [1.57352, 4.42499, 20.584942], [4.63058, 3.953, 3.632492], [4.628015, 3.9402, 11.617749], [4.633279, 3.883761, 19.791602], [5.046857, 5.525571, 6.029243], [5.04282, 5.520173, 14.07707], [3.511285, 2.651346, 6.033843], [3.50268, 2.671673, 14.07707], [3.150487, 2.762345, 22.212262], [0.052811, 0.006564, -0.004505], [5.697, 0.0, 8.04404], [5.694226, -0.003416, 16.077976], [2.8485, 2.8485, 8.04404], [2.863952, 2.853709, 16.090781], [5.691881, -0.001457, 4.004361], [5.697, 0.0, 12.06606], [5.698614, 0.024608, 20.080597], [2.868391, 2.829912, 4.018684], [2.8485, 2.8485, 12.06606], [2.856026, 2.806154, 20.150807], [2.720395, 5.331965, 1.855642], [2.891847, 5.49618, 10.05505], [2.903537, 5.500253, 18.064264], [5.357507, 2.588517, 1.994991], [5.653653, 2.64768, 10.05505], [5.723596, 2.640218, 18.151894], [2.787212, 0.182926, 6.030748], [2.805153, 0.20082, 14.07707], [0.035471, 3.025837, 5.995728], [0.043347, 3.04932, 14.07707], [0.224525, 3.218076, 21.946211], [1.459606, 1.479405, 23.923925], [1.491247, 1.475856, 31.717106], [1.510372, 1.476989, 39.501827], [4.184238, 1.470732, 24.33213], [4.233296, 1.475386, 31.981331], [4.252897, 1.486649, 39.772662], [4.07524, 1.379106, 0.338287], [1.453578, 4.218761, 23.797994], [1.491705, 4.221614, 31.717135], [1.501909, 4.222527, 39.505138], [4.175619, 4.253064, 24.305021], [4.233753, 4.221144, 31.98136], [4.24336, 4.232054, 39.77436], [4.411687, 4.02838, 0.331576], [0.243177, -0.047728, 26.116111], [0.21124, 4e-05, 33.886154], [0.245434, 0.020877, 41.684686], [2.571453, 2.900712, 25.91816], [2.67086, 2.84854, 33.70356], [2.67823, 2.852196, 41.498381], [1.382878, 1.364592, 28.100159], [1.390396, 1.373114, 35.87258], [1.405867, 1.405081, 43.692425], [4.337376, 1.386852, 27.791683], [4.345347, 1.372644, 35.608355], [4.362637, 1.392869, 43.391013], [1.365538, 4.318789, 28.139332], [1.390853, 4.324356, 35.872608], [1.422684, 4.348982, 43.687004], [4.31807, 4.336383, 27.832342], [4.345805, 4.323886, 35.608384], [4.36464, 4.340364, 43.370558], [5.303162, 5.533303, 22.093731], [5.491464, 5.719925, 29.815191], [5.52496, 5.69696, 37.59481], [5.498303, 5.678084, 45.401901], [3.05971, 2.839429, 29.994306], [3.06534, 2.84846, 37.777402], [3.182553, 2.848326, 45.589792], [5.64834, 0.078838, 24.096054], [5.711, 0.0, 31.849233], [5.727153, 0.005841, 39.640116], [2.887258, 2.873444, 24.059388], [2.8625, 2.8485, 31.849233], [2.875809, 2.854936, 39.637061], [2.796804, 2.820344, 0.017037], [5.70223, 0.003024, 27.965647], [5.7166, 0.0, 35.740482], [5.729667, 0.023267, 43.551197], [2.842261, 2.854631, 27.954647], [2.8681, 2.8485, 35.740482], [2.894198, 2.880465, 43.535265], [2.83399, 5.7042, 26.055659], [2.862234, 5.696893, 33.794286], [2.880054, 5.719445, 41.58008], [5.690613, 2.899251, 26.009574], [5.716866, 2.848393, 33.795428], [5.734199, 2.85627, 41.58481], [2.840562, 0.129595, 22.193294], [2.860155, 0.00128, 29.911374], [2.873966, 0.000107, 37.686677], [2.895797, 0.086799, 45.438227], [5.697779, 2.843191, 29.904544], [5.716334, 2.848607, 37.685536], [5.73443, 2.905202, 45.468195]]}}, "run_times": ["r²SCAN relaxation of a strained layer in the DFT code, 4 runs (20 atoms): 30 to 66 s each on 16 vCPUs (AMD EPYC).", "r²SCAN bands and permittivity of a strained layer in the DFT code, 2 runs (20 atoms): 56 to 178 s each on 16 vCPUs (AMD EPYC, Intel Xeon).", "r²SCAN, HSE06, dielectric-dependent hybrid and spin–orbit levels of a strained layer in the DFT code, 2 runs (20 atoms): 169 to 326 s each on 16 vCPUs (Intel Xeon).", "r²SCAN relaxation of the superlattice (120 atoms): 372 s on 16 vCPUs (Intel Xeon)."]}